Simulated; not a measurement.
{"formula": "SrRhF5", "space_group": "P2_1/c", "property": "spin–orbit splittings at the band edges", "method": {"name": "r²SCAN with spin–orbit coupling", "program": "dft", "known_error": "In our tests on 11 semiconductors with no atom heavier than tellurium, r²SCAN's split-off energies were typically 5% under the measured ones (in Carrier and Wei, arXiv:cond-mat/0403409), while its gaps are usually too narrow, and its spin splittings have had only one test against measurement (Sakano et al., arXiv:1205.3005)."}, "notes": ["The bands, and so the gap, were made self-consistent with spin–orbit coupling, with no atom moved.", "The crystal has an inversion, which with time reversal keeps every level twofold, so no band's spins are split.", "Coordinates of k are in the reciprocal axes of the conventional cell.", "The remaining notes are on the crystal's structure and ground state.", "In our tests on compounds of Rh, Ir, Pd, Pt or Au with oxygen or a halogen, the gap in r²SCAN was typically 30 to 50% narrower than HSE06's, which may itself be too wide."], "values": {"r²SCAN_gap_without_the_coupling_eV": 1.95, "r²SCAN_gap_with_the_coupling_eV": 1.89, "valence_top_at": "near k = (0.33, 0, 0.17)", "conduction_bottom_at": "Γ", "valence_spin_splitting_meV": 0, "valence_spin_splitting_coefficient_α_eV_Å": 0, "conduction_spin_splitting_meV": 0, "conduction_spin_splitting_coefficient_α_eV_Å": 0}, "structure": {"cell": {"a": 7.119, "b": 7.275, "c": 14.699, "beta": 95.84}, "sites": [["Sr", "4e", -0.0011, 0.1593, 0.1378], ["Sr", "4e", 0.3214, 0.164, 0.414], ["Rh", "4e", 0.1838, 0.6857, 0.1294], ["Rh", "4e", 0.4953, 0.6117, 0.336], ["F", "4e", 0.0158, 0.5017, 0.8919], ["F", "4e", 0.0212, 0.6812, 0.7089], ["F", "4e", 0.0411, 0.6705, 0.5331], ["F", "4e", 0.3035, 0.1735, 0.2429], ["F", "4e", 0.3063, 0.5193, 0.4139], ["F", "4e", 0.3001, 0.5359, 0.2344], ["F", "4e", 0.3097, 0.1839, 0.0664], ["F", "4e", 0.3434, 0.5678, 0.0429], ["F", "4e", 0.362, 0.6542, 0.8409], ["F", "4e", 0.4061, 0.6482, 0.6529]], "relaxed_in": "r²SCAN", "starting_structure": "a guess, made by putting other elements into another crystal's structure, and relaxing or resizing it with learned potentials"}, "ground_state": {"method": "r²SCAN", "program": "dft", "energy_above_hull_meV_per_atom": 1, "magnetic_order": "none"}, "notes_on_the_results": {"notes": ["Without the coupling, neither edge is a threefold level that lies clear of the other bands, so no split-off energy is given."]}, "run_times": {"this_property": ["r²SCAN+SOC single point with band energies (56 atoms, 18 k-points, with a search for the band edges over many further k-points): 50 s on 16 vCPUs (AMD EPYC)."]}}